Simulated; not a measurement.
{"formula": "Na5WO4N", "space_group": "Cmc2_1", "property": "electric field gradients and quadrupole couplings", "method": {"name": "r²SCAN", "program": "dft", "known_error": "In our tests on 74 crystals, 83 quadrupole couplings of various elements lay typically 10% from the measured ones, and within 25% four times in five, though small ones can be far off."}, "notes": ["The gradients are for atoms at rest. Vzz is the tensor's principal value of largest size. A coupling is the size of eQVzz/h, for the isotope's tabulated quadrupole moment Q (Stone, IAEA, INDC(NDS)-0833, 2021). A site's number counts its element's sites in the structure's order.", "Spin–orbit coupling is left out, which can move the gradients at and beside W. In our tests it moved some heavy elements' by next to nothing, and Bi's in Bi₂Se₃ by over half.", "We haven't compared a gradient at W with measurement, so the known error doesn't cover it.", "The remaining notes are on the crystal's structure and ground state.", "In a wide-gap oxide of Ti, V, Nb, Ta, Mo or W, the gap in r²SCAN is typically 0 to 15% below the measured edge of absorption, by our tests."], "caution": "Some of these results are doubtful; see the notes after them.", "values": {"sites": {"Na1": {"Vzz_1e21_V_per_m2": 2.35, "asymmetry": 0.79, "Vzz_axis": "at 80° to its shortest bond (to O)", "isotope": "23Na", "quadrupole_coupling_size_MHz": 5.91, "highest_NQR_line_MHz": 3.25}, "Na2": {"Vzz_1e21_V_per_m2": 1.34, "asymmetry": 0.89, "Vzz_axis": "at 85° to its shortest bond (to O)", "isotope": "23Na", "quadrupole_coupling_size_MHz": 3.37, "highest_NQR_line_MHz": 1.9}, "Na3": {"Vzz_1e21_V_per_m2": -1.89, "asymmetry": 0.11, "Vzz_axis": "at 12° to its shortest bond (to O)", "isotope": "23Na", "quadrupole_coupling_size_MHz": 4.76, "highest_NQR_line_MHz": 2.38}, "W": {"Vzz_1e21_V_per_m2": 27.5, "asymmetry": 0.19}, "O1": {"Vzz_1e21_V_per_m2": 3.71, "asymmetry": 0.88, "isotope": "17O", "quadrupole_coupling_size_MHz": 2.3, "highest_NQR_line_MHz": 0.62}, "O2": {"Vzz_1e21_V_per_m2": 3.73, "asymmetry": 0.38, "isotope": "17O", "quadrupole_coupling_size_MHz": 2.31, "highest_NQR_line_MHz": 0.674}, "N": {"Vzz_1e21_V_per_m2": -2.16, "asymmetry": 0.35, "isotope": "14N", "quadrupole_coupling_size_MHz": 1.07, "highest_NQR_line_MHz": 0.892}}}, "structure": {"cell": {"a": 9.808, "b": 5.758, "c": 10.557}, "sites": [["Na", "4a", 0, 0.0878, 0], ["Na", "8b", 0.1848, 0.1511, 0.2308], ["Na", "8b", 0.1919, 0.4816, 0.4799], ["W", "4a", 0, 0.2906, 0.7156], ["O", "8b", 0.1354, 0.2221, 0.8459], ["O", "8b", 0.1366, 0.1691, 0.6012], ["N", "4a", 0, 0.4057, 0.1859]], "relaxed_in": "r²SCAN", "starting_structure": "a calculated one from the Materials Project"}, "ground_state": {"method": "r²SCAN", "program": "dft", "energy_above_hull_meV_per_atom": 0, "magnetic_order": "none"}, "notes_on_the_results": {"notes": ["Where the asymmetry is near 1, Vzz's sign and axis say little."]}, "run_times": {"this_property": ["r²SCAN single point with electric field gradients (22 atoms, 144 k-points): 25 s on 4 vCPUs (AMD EPYC)."]}}